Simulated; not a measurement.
{"formula": "BaMg2Si2O7", "space_group": "C2/c", "property": "spin–orbit splittings at the band edges", "method": {"name": "r²SCAN with spin–orbit coupling", "program": "dft", "known_error": "In our tests on 11 semiconductors with no atom heavier than tellurium, r²SCAN's split-off energies were typically 5% under the measured ones (in Carrier and Wei, arXiv:cond-mat/0403409), while its gaps are usually too narrow, and its spin splittings have had only one test against measurement (Sakano et al., arXiv:1205.3005)."}, "notes": ["The bands, and so the gap, were made self-consistent with spin–orbit coupling, with no atom moved.", "The crystal has an inversion, which with time reversal keeps every level twofold, so no band's spins are split.", "Coordinates of k are in the reciprocal axes of the conventional cell.", "The remaining notes are on the crystal's structure and ground state.", "The gap in r²SCAN is typically 20 to 30% too narrow, by our tests."], "structure": {"cell": {"a": 7.245, "b": 12.688, "c": 13.755, "beta": 90.21}, "sites": [["Ba", "8f", 0.1996, 0.0179, 0.1204], ["Mg", "4e", 0, 0.2293, 0.25], ["Mg", "4e", 0, 0.7691, 0.25], ["Mg", "8f", 0.0391, 0.235, 0.5095], ["Si", "8f", 0.1762, 0.3957, 0.6207], ["Si", "8f", 0.2142, 0.3729, 0.1337], ["O", "8f", 0.0049, 0.3204, 0.8654], ["O", "8f", 0.0762, 0.2741, 0.1138], ["O", "8f", 0.0911, 0.483, 0.1204], ["O", "8f", 0.1148, 0.1158, 0.9408], ["O", "8f", 0.1704, 0.1151, 0.2957], ["O", "8f", 0.222, 0.1418, 0.7536], ["O", "8f", 0.2514, 0.1394, 0.486]], "relaxed_in": "r²SCAN", "starting_structure": "a measured one from the Crystallography Open Database"}, "values": {"r²SCAN_gap_without_the_coupling_eV": 5.45, "r²SCAN_gap_with_the_coupling_eV": 5.45, "valence_top_at": "zone-boundary point k = (0.5, 0.5, −0.5)", "conduction_bottom_at": "Γ", "valence_spin_splitting_meV": 0, "valence_spin_splitting_coefficient_α_eV_Å": 0, "conduction_spin_splitting_meV": 0, "conduction_spin_splitting_coefficient_α_eV_Å": 0}, "ground_state": {"method": "r²SCAN", "program": "dft", "energy_above_hull_meV_per_atom": 3, "magnetic_order": "none"}, "notes_on_the_results": {"notes": ["Without the coupling, neither edge is a threefold level that lies clear of the other bands, so no split-off energy is given."]}, "run_times": {"this_property": ["r²SCAN+SOC single point with band energies (48 atoms, 16 k-points, with a search for the band edges over many further k-points): 43 s on 16 vCPUs (AMD EPYC)."]}}